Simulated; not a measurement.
{"formula": "Zr5Sb3S", "space_group": "P6_3/mcm", "property": "surface energy and work function", "of": {"face": "(1 0 -1 0)", "termination": "Sb, with Zr at 0.47 Å beneath it as cut"}, "method": {"name": "r²SCAN on a slab", "program": "dft", "known_error": "In our r²SCAN tests, work functions were 0.2 eV too low on average and up to 0.7 (37 faces of 16 crystals), and five elements' mean surface energies within 21% of measurement; compounds' are untested."}, "notes": ["The surface stress is rough: in our test on one face of a metal, it went from 0.8 to 1.9 N/m with the mesh and the thickness.", "The cut breaks 23.3 Zr–Sb (2.98 to 3.01 Å) and 15.5 Zr–Zr (3.57 Å) bonds per nm², for the two new faces together.", "The slab is bare and stoichiometric. A learned potential (PET-OMat) chose its cut and starting positions, from which r²SCAN relaxed it. A reconstruction may have been missed, and no other thickness was tried.", "The values leave out spin–orbit coupling."], "values": {"surface_energy_J_per_m2": 1.26, "work_function_eV": 4.27, "tensile_surface_stress_averaged_over_directions_N_per_m": 3.1, "outer_atoms_move_out_from_slab_middle_A": {"Sb": 0.14}}, "structure": {"cell": {"a": 8.463, "c": 6.089}, "sites": [["Zr", "4d", "1/3", "2/3", 0], ["Zr", "6g", 0.2507, 0, 0.25], ["Sb", "6g", 0.6022, 0, 0.25], ["S", "2b", 0, 0, 0]], "relaxed_in": "r²SCAN", "starting_structure": "a calculated one from the Materials Project", "slab": {"atoms": 36, "thickness_A": 14.7, "surface_cell": {"a": 6.09, "b": 8.46, "gamma": 90.0}}}, "ground_state": {"method": "r²SCAN", "program": "dft", "energy_above_hull_meV_per_atom": 0, "magnetic_order": "none"}, "run_times": {"this_property": ["The learned potential PET-OMat, first guess at the structure, which DFT may not use (18 atoms): 10 s on 4 vCPUs (Intel Xeon).", "The learned potential PET-OMat, screening and relaxations of candidate slabs, 3 runs (at most 112 atoms): from 75 s (1 face) to 4.6 min (12 faces) on 16 vCPUs (AMD EPYC), summing to 7.1 min.", "r²SCAN relaxation in a fixed cell, 3 runs (cell with vacuum): from 24 s (36 atoms, 30 k-points, 4 steps) to 4.9 min (90 atoms, 12 k-points, 6 steps) on 16 vCPUs (AMD EPYC), summing to 7.2 min.", "r²SCAN relaxation in a fixed cell (36 atoms, 25 k-points, cell with vacuum, 5 steps): 99 s on 4 vCPUs (Intel Xeon 6975P-C).", "r²SCAN single point, 5 runs: from 34 s (18 atoms, 567 k-points) to 2.7 min (90 atoms, 24 k-points, cell with vacuum) on 16 vCPUs, summing to 5.8 min.", "r²SCAN single point (18 atoms, 648 k-points): 7 s on one H100 GPU.", "r²SCAN single point, 2 runs: 32 s (18 atoms, 539 k-points) and 72 s (36 atoms, 49 k-points, cell with vacuum) on 4 vCPUs (AMD EPYC 9R45).", "Together these used 5.6 vCPU-hours and 7 s of an H100.", "These runs were for 4 cuts of its faces together."]}}